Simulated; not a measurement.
{"formula": "Hg3MnO2F6", "space_group": "P-3m1", "property": "orbital make-up of the electronic states", "method": {"name": "r²SCAN+U+rVV10 (U = 1.7 eV on Mn), with Löwdin's projections of the states", "program": "our DFT code", "known_error": "In our tests on eleven compounds of Cr to Ni, VASP's U, which acts on other orbitals than our DFT code's, gave the d states 1 to 9 points more of the valence edge, in one made the lowest empty state another band's, and moved the d states' centre up by up to 0.4 eV and the anion's p down by up to 0.6 in the five where those were compared, while another choice of orbitals often changes a share by 10 to 60% of itself."}, "notes": ["Our DFT code projects the states on free atoms' orbitals, made orthogonal by Löwdin's method, and our own script averages over energy, so counts and shares are approximate.", "A shell's centre is the mean energy of the middle 80% of its filled states, over all its element's atoms, and its marks are the means around their 10% and 90% points. Its count includes its share of the bonds, so a formally empty shell has one too.", "What a shell has below the lowest energy that is counted, as in the 2s bands of N, O and F, is left out, so its count can be short.", "Energies are from the valence-band top, and states are counted down to −12 eV, or −17 for Hg 5d. A shell may have gaps between its marks, so its centre is a mean and needn't be a level. Weight in a distant band can pull a mark far out, and the centre too.", "The U lowers the filled states of the shell that it acts on and raises the empty ones, so these figures depend on its size.", "The shares of the highest filled and the lowest empty state are means over any states that are degenerate with them. Those within 0.3 eV can differ, since a flatter band nearby can outweigh that state.", "The rest of the states lies in shells that aren't named, such as most elements' outer s, or in no orbital, as between the atoms. At the lowest empty state it is so large that the named shells are a poor description. Most metals' empty p shells aren't projected on, so their neighbours' counts and shares take in part of that weight.", "These states are calculated without spin–orbit coupling, which would split Hg 5d.", "The remaining notes are on the crystal's structure and ground state.", "In our tests on five chlorides and bromides, the gap in r²SCAN with a U was up to 1.5 eV too narrow. We have tested no fluoride, whose gap may be several eV too narrow.", "r²SCAN+U+rVV10 can choose the wrong magnetic order, or give one to a crystal that really has none."], "caution": "The crystal's structure or ground state is in some doubt; see the notes after the results.", "structure": {"cell": {"a": 6.796, "c": 4.747}, "sites": [["Hg", "3e", 0.5, 0, 0], ["Mn", "1b", 0, 0, 0.5], ["O", "2d", "1/3", "2/3", 0.1258], ["F", "6i", 0.1272, 0.8728, 0.7157]], "relaxed_in": "r²SCAN+U+rVV10 (U = 1.7 eV on Mn)", "starting_structure": "a guess, made by putting other elements into another crystal's structure, and relaxing or resizing it with learned potentials"}, "values": {"filled_shells": {"Hg 5d": {"electrons_per_atom": 9.8, "centre_eV": -4.39, "lower_mark_eV": -6.0, "upper_mark_eV": -2.1}, "Mn 3d": {"electrons_per_atom": 4.6, "centre_eV": -4.2, "lower_mark_eV": -5.7, "upper_mark_eV": -1.3}, "O 2p": {"electrons_per_atom": 5.1, "centre_eV": -2.5, "lower_mark_eV": -6.5, "upper_mark_eV": -0.3}, "F 2p": {"electrons_per_atom": 5.6, "centre_eV": -2.95, "lower_mark_eV": -5.3, "upper_mark_eV": -1.4}}, "shares_within_0.3_eV_of_the_valence_band_top_percent": {"O 2p": 46, "Hg 5d": 21, "F 2p": 16, "Mn 3d": 2, "the rest": 14}, "shares_within_0.3_eV_of_the_conduction_band_bottom_percent": {"Mn 3d": 47, "F 2p": 26, "O 2p": 7, "Hg 5d": 4, "the rest": 16}, "shares_of_the_highest_filled_state_percent": {"O 2p": 56, "Hg 5d": 19, "F 2p": 10, "the rest": 14}, "shares_of_the_lowest_empty_state_percent": {"O 2p": 18, "Hg 5d": 10, "F 2p": 1, "the rest": 70}}, "ground_state": {"method": "r²SCAN+U+rVV10", "program": "our DFT code", "energy_above_hull_meV_per_atom": 22, "magnetic_order": "antiferromagnetic"}, "notes_on_the_results": {"notes": ["The remaining notes are on the crystal's structure and ground state.", "The crystal lies 22 meV per atom above another structure of this formula, one from our own calculations in space group R-3m."]}, "run_times": {"this_property": ["Our DFT code, r²SCAN+U+rVV10 single point with density of states (24 atoms, 75 k-points, 600-point k-mesh for the density of states, spin-polarised): 70 s on 16 vCPUs (Intel Xeon)."]}}